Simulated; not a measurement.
{"formula": "Rb2Y2NpO6", "space_group": "C2/m", "property": "effective masses", "method": {"name": "r²SCAN without spin–orbit coupling or phonons, as the bare bands' conductivity masses, averaged over each edge's carriers at 300 K", "program": "The DFT code and BoltzTraP2 26.3.1"}, "notes": ["A carrier's mass is the harmonic mean over directions.", "The distance to the next band is the least at one k-point, among the states within 0.1 eV of the edge.", "The masses are averaged over magnetic domains.", "The moments are held in their order, which a real crystal may have lost at 300 K. Another order, even of nearly the same energy, can halve or double a heavy mass.", "Values are capped at 50 mₑ. A heavier mass is only rough, and the interpolation's noise can make it far too light.", "In reality an actinide's 5f bands are much changed by spin–orbit coupling and by correlation, which are left out, so the figures for any edge that is made of them are only a rough guide.", "The remaining notes are on the crystal's structure and ground state.", "A partly filled 5f shell has several states in r²SCAN, and a calculation can end in one that is up to 0.1 eV per atom above the lowest, with another gap and another ranking of the magnetic orders.", "The ground state's moments on neptunium are the spins alone, without the orbital moments that spin–orbit coupling brings. The real moments on neptunium, and their order, may be quite different, or they may vanish.", "r²SCAN puts the filled 5f levels of neptunium too high and the empty ones too low, so the real gap may be much wider than r²SCAN's, as it was by 1.5 to 2 eV in our tests of three dioxides.", "With spin–orbit coupling a gap in r²SCAN is usually too narrow, so it needn't be nearer the real one than the gap without.", "r²SCAN can choose the wrong magnetic order, or give one to a crystal that really has none."], "caution": "Some of these results are doubtful; see the notes after them.", "values": {"electron_mass_mₑ": 10, "electron_masses_by_direction_mₑ": {"along b": 5.9, "at 11° from a": 10, "at 11° from the normal to the ab plane": 32}, "electron_density_of_states_mass_mₑ": 9.1, "effective_density_of_conduction_states_at_300_K_per_cm3": 6.9e+20, "distance_to_the_next_conduction_band_of_its_spin_eV": 0.02, "hole_mass_mₑ": 25, "hole_masses_by_direction_mₑ": {"along b": 11, "along a": 32, "normal to the ab plane": "over 50"}, "hole_density_of_states_mass_mₑ": 15, "effective_density_of_valence_states_at_300_K_per_cm3": 1.4e+21, "distance_to_the_next_valence_band_of_its_spin_eV": 0.08}, "structure": {"cell": {"a": 6.033, "b": 10.434, "c": 6.925, "beta": 107.14}, "sites": [["Rb", "4g", 0, 0.1688, 0], ["Y", "4h", 0, 0.3344, 0.5], ["Np", "2c", 0, 0, 0.5], ["O", "4i", 0.2674, 0, 0.3352], ["O", "8j", 0.2171, 0.1676, 0.6652]], "relaxed_in": "r²SCAN", "starting_structure": "a calculated one from the Alexandria database"}, "ground_state": {"method": "r²SCAN", "program": "dft", "energy_above_hull_meV_per_atom": 29, "magnetic_order": "antiferromagnetic", "kind_of_order_is_decided_in_this_method": false}, "notes_on_the_results": {"notes": ["Holes: 11.2 mₑ along b, 32.3 along a and 510 normal to the ab plane, with a harmonic mean of 24.5. Their density-of-states mass, with all bands and valleys, is 14.6 mₑ. At the edge's own wavevector, the next band of its spin lies 0.15 eV lower. Among the states within 0.1 eV of the edge, that vertical distance falls to about 0.08 eV.", "The gap of these bands, 1.61 eV, is well under HSE06's, 3.59, so their edges may be other states than the real ones, or have other shapes.", "The magnetic cell is twice as large as the crystal's primitive cell. That folds the bands, so the next band can be the same one, brought from another wavevector.", "The remaining notes are on the crystal's structure and ground state.", "Its orders lie further apart than couplings of spins could put them, mostly by their fillings of the 5f orbitals, so the order is in doubt."], "on_the_method": {"known_error": "We have no test on magnets or on bands as narrow as its electrons' and holes', whose masses depend strongly on the functional, and whose real carriers often hop as small polarons."}}, "run_times": {"this_property": ["r²SCAN single point with band energies, 4 runs (22 atoms, 90 k-points, spin-polarised): from 9.3 min (bands at 74 k-points) to 11 min (bands at 320 k-points) on 16 vCPUs (Intel Xeon), summing to 40 min.", "BoltzTraP2, band interpolation and Boltzmann transport (22 atoms, 14 bands, 338 irreducible k-points): 5 s on 4 vCPUs (AMD EPYC).", "Together these used 11 vCPU-hours."]}}